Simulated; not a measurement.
{"formula": "Ta0.75W0.25Se2", "space_group": "P6_3/mmc", "property": "random alloy", "of": {"alloy": "Ta1-xWxSe2", "x": 0.25}, "method": {"name": "r²SCAN+rVV10 on a special quasirandom cell of 48 atoms, at 0 K and without the entropy of mixing", "program": "The DFT code, and icet 4.0 for the arrangement", "known_error": "We have no test on such alloys, and in our tests on eight alloys of two metals, the mixing energy missed the measured or fitted one by 17 meV per atom on average, and by 48 in Cu–Au."}, "notes": ["In our tests on metals, r²SCAN made strong magnets' moments 14% too large on average, and gave moments to many that have no magnetic order, which can also shift a mixing energy.", "Without a U, r²SCAN's gap in a compound with moments on an open d shell can be several times too narrow, or missing.", "Spin–orbit coupling is left out, though it is strong on Ta, and can change or remove the moments, and with them the order and any gap.", "The cell holds only 4 W atoms, so it is a rough stand-in for a random alloy.", "The distances are means over each shared site's 6 nearest atoms.", "The formation energy is relative to bcc Ta, bcc W and trigonal Se."], "values": {"mixing_energy_meV_per_atom": 8.4, "interaction_parameter_eV_per_shared_site": 0.134, "formation_energy_eV_per_atom": -0.851, "net_spin_moment_μB_per_atom": null, "mean_sizes_of_spin_moments_in_atomic_spheres_μB": {"Ta": 0.15, "W": 0.08}, "density_g_per_cm3": 8.58, "volume_Å3_per_atom": 21.91, "volume_above_vegards_law_percent": -0.5, "mean_nearest_neighbour_distances_Å": {"Ta–Se": 2.59, "W–Se": 2.56}}, "structure": {"cell": {"a": 3.414, "c": 13.02}, "sites": [[{"Ta": 0.75, "W": 0.25}, "2c", "1/3", "2/3", 0.25], ["Se", "4f", "1/3", "2/3", 0.6223]], "relaxed_in": "r²SCAN+rVV10", "starting_structure": "one between the relaxed TaSe2 and WSe2, both begun in the structure of TaSe2, which is a calculated one from the Materials Project"}, "ground_state": {"method": "r²SCAN+rVV10", "program": "dft", "energy_above_hull_meV_per_atom": 8}, "notes_on_the_results": {"notes": ["The cell has no gap in r²SCAN+rVV10, so HSE06 wasn't run.", "The mixing energy takes the end members on the cell's own k-points, and would be 8.4 meV per atom with them on their usual meshes. In our tests on small cells of metals, the k-points left errors of up to 4 meV per atom in the mixing energy.", "The cell's spins were started in the antiferromagnetic order that was found for TaSe2. No other start was tried, so a lower state may exist, and a real alloy's spins may be disordered. The mixing energy is taken from each end member's own lowest state, which for WSe2 has no moments.", "The cell's net moment of 0.08 μB per atom doesn't count as a value, since it depends on how this one arrangement shares the atoms between the two directions of spin.", "The structure is the supercell's average, in TaSe2's symmetry, and the atoms lie up to 0.13 Å from its sites. A learned potential took the relaxation's first steps, and DFT finished it.", "Another structure of this formula, one built by analogy with a form of Nb₃WSe₈, in space group Cm, lies 5 meV per atom below the crystal. That structure has a formation energy of −0.857 eV per atom and 21.8 Å³ per atom, and is listed with 12 atoms in its primitive cell. On its own mesh of k-points, that structure's gap is zero in r²SCAN+rVV10 (a full calculation may find another magnetic order, and a gap that differs by about 1 eV)."]}, "run_times": {"this_property": ["r²SCAN+rVV10 single point, 5 runs (6 atoms): from 8 s (432 k-points, light settings) to 24 s (576 k-points, spin-polarised, light settings) on 4 vCPUs, summing to 76 s.", "r²SCAN+rVV10 single point, 5 runs (spin-polarised, light settings): from 5 s (12 atoms, 288 k-points) to 17 s (24 atoms, 108 k-points) on 16 vCPUs, summing to 51 s.", "r²SCAN+rVV10 single point, 2 runs (spin-polarised, light settings): 3 s (12 atoms, 288 k-points) and 3 s (24 atoms, 108 k-points) on one H100 GPU.", "r²SCAN+rVV10 relaxation, 3 runs (spin-polarised): from 14 s (6 atoms, 363 k-points, 7 steps) to 45 s (24 atoms, 256 k-points, 2 steps) on 16 vCPUs, summing to 93 s.", "r²SCAN+rVV10 relaxation, 2 runs (spin-polarised, 6 steps): 4 s (6 atoms, 1,024 k-points) and 5 s (24 atoms, 40 k-points) on one H100 GPU.", "r²SCAN+rVV10 single point with band energies, 3 runs (24 atoms, 256 k-points, spin-polarised): from 43 s (bands at 18 k-points) to 2.2 min (bands at 79 k-points) on 16 vCPUs, summing to 3.6 min.", "r²SCAN+rVV10 single point with band energies (24 atoms, 24 k-points, bands at 15 k-points, spin-polarised): 3 s on one H100 GPU.", "r²SCAN+rVV10+SOC single point with band energies (24 atoms, 24 k-points, bands at 15 k-points): 31 s on one H100 GPU.", "The learned potential PET-MAD, first guess at the structure, which DFT may not use (6 atoms): 12 s on 4 vCPUs (AMD EPYC).", "r²SCAN+rVV10 single point, 2 runs (6 atoms, 98 k-points, spin-polarised): 8 s each on 4 vCPUs (AMD EPYC).", "r²SCAN+rVV10 single point, 4 runs: from 18 s (6 atoms, 720 k-points) to 3.8 min (48 atoms, 90 k-points, spin-polarised) on 16 vCPUs (AMD EPYC), summing to 9.6 min.", "r²SCAN+rVV10 relaxation, 5 runs (6 atoms): from 7 s (98 k-points, 2 steps) to 12 s (98 k-points, 8 steps) on 4 vCPUs (AMD EPYC), summing to 44 s.", "r²SCAN+rVV10 relaxation, 2 runs (48 atoms, 20 k-points, spin-polarised, 4 steps): 3.4 to 6.9 min each on 16 vCPUs (AMD EPYC).", "r²SCAN+rVV10 single point with band energies, 2 runs (6 atoms, 98 k-points): 7 s (bands at 27 k-points) and 9 s (bands at 70 k-points) on 4 vCPUs.", "The learned potential PET-OMat, relaxations of the shaken end members, with the choice of their supercell (48 atoms): 3.8 min on 4 vCPUs (AMD EPYC).", "icet and the learned potential PET-OMat, search for a special quasirandom structure, and its relaxation to start DFT from (48 atoms): 2.8 min on 4 vCPUs (AMD EPYC).", "r²SCAN+rVV10 relaxation, unconverged (48 atoms, 20 k-points, spin-polarised, 6 steps): 7.6 min on 16 vCPUs (AMD EPYC).", "Together these used 9.6 vCPU-hours and 50 s of an H100.", "Of these, the runs added for a random alloy's supercell (methods run: r²SCAN+rVV10, a learned potential) used 9.6 vCPU-hours and 16 s of an H100.", "A calculation may also rest on runs that weren't added for it.", "Its runs, timed or not, include those on its pure end members."]}}